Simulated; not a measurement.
{"formula": "HfS2", "space_group": "P6_3/mmc", "property": "shifts of the vibrations at Γ with pressure", "method": {"name": "harmonic modes at Γ, from force constants by displacements in r²SCAN+rVV10, in cells with 2% less and more volume, with the shape and atoms relaxed", "program": "The DFT code, with our own scripts for the modes and their slopes", "known_error": "In our tests on 14 insulators without moments, half of 62 measured slopes, all under 10 cm⁻¹ per GPa, were met within 0.4, and nine in ten within 1.1."}, "notes": ["A Grüneisen parameter is −d ln ν/d ln V, and a slope is that times the frequency over the bulk modulus, both at zero pressure and 0 K.", "A line whose frequency is imaginary or zero is given no shift.", "Under 50 cm⁻¹ neither a Grüneisen parameter nor a slope counts as a value, since a small error in the forces can change them much.", "In our tests, two codes' Grüneisen parameters differed by up to 0.15 for lines above 170 cm⁻¹, and mostly by up to 0.4 for those from 90 to 150, and none under 90 was compared. For a line near 90 cm⁻¹ that pressure softens fast, they were −5.9 and −4.4.", "Polar modes are taken at their transverse frequencies.", "A negative frequency is an imaginary one.", "The values leave out spin–orbit coupling.", "The remaining notes are on the crystal's structure and ground state.", "The gap in r²SCAN+rVV10 is typically 20 to 30% too narrow, by our tests."], "caution": "Some of these results are doubtful; see the notes after them.", "values": {"highest_mode_slope_cm-1_per_GPa": 8.0, "highest_mode_gruneisen_parameter": 0.53, "least_gruneisen_parameter_of_modes_from_50_cm-1": 0.13, "modes": [{"frequency_cm-1": -15, "symmetry": "E2u", "allowed_in": "neither Raman nor infrared", "gruneisen_parameter": null, "slope_cm-1_per_GPa": null, "kinetic_energy_and_motion": "Hf 72%, S 28%"}, {"frequency_cm-1": 37, "symmetry": "B2u", "allowed_in": "neither Raman nor infrared", "gruneisen_parameter": null, "slope_cm-1_per_GPa": null, "kinetic_energy_and_motion": "Hf 75%, S 25%"}, {"frequency_cm-1": 154, "symmetry": "E2u", "allowed_in": "neither Raman nor infrared", "gruneisen_parameter": 0.3, "slope_cm-1_per_GPa": 2.4, "kinetic_energy_and_motion": "S 72%, Hf 28%; stretches Hf–S"}, {"frequency_cm-1": 158, "symmetry": "E1u", "allowed_in": "infrared", "gruneisen_parameter": 0.7, "slope_cm-1_per_GPa": 4.8, "kinetic_energy_and_motion": "S 74%, Hf 26%; stretches Hf–S"}, {"frequency_cm-1": 262, "symmetry": "E1g", "allowed_in": "Raman", "gruneisen_parameter": 0.18, "slope_cm-1_per_GPa": 2.1, "kinetic_energy_and_motion": "S 100%"}, {"frequency_cm-1": 263, "symmetry": "E2g", "allowed_in": "Raman", "gruneisen_parameter": 0.23, "slope_cm-1_per_GPa": 2.8, "kinetic_energy_and_motion": "S 100%"}, {"frequency_cm-1": 313, "symmetry": "A2u", "allowed_in": "infrared", "gruneisen_parameter": 0.13, "slope_cm-1_per_GPa": 1.8, "kinetic_energy_and_motion": "S 74%, Hf 26%; stretches Hf–S"}, {"frequency_cm-1": 327, "symmetry": "B1g", "allowed_in": "neither Raman nor infrared", "gruneisen_parameter": 0.19, "slope_cm-1_per_GPa": 2.8, "kinetic_energy_and_motion": "S 100%"}, {"frequency_cm-1": 334, "symmetry": "A1g", "allowed_in": "Raman", "gruneisen_parameter": 0.57, "slope_cm-1_per_GPa": 8.6, "kinetic_energy_and_motion": "S 100%"}, {"frequency_cm-1": 335, "symmetry": "B2u", "allowed_in": "neither Raman nor infrared", "gruneisen_parameter": 0.53, "slope_cm-1_per_GPa": 8.0, "kinetic_energy_and_motion": "S 75%, Hf 25%; stretches Hf–S"}], "bulk_modulus_GPa": 22, "percent_change_of_axes_for_1_percent_of_volume": {"a": 0.11, "c": 0.79}}, "measured": ["Measured on HfS2 (P-3m1): bulk modulus 31.9 GPa."], "structure": {"cell": {"a": 3.63, "c": 12.9}, "sites": [["Hf", "2a", 0, 0, 0], ["S", "4f", "1/3", "2/3", 0.1114]], "relaxed_in": "r²SCAN+rVV10", "starting_structure": "a calculated one from the Alexandria database"}, "ground_state": {"method": "r²SCAN+rVV10", "program": "dft", "energy_above_hull_meV_per_atom": 26, "magnetic_order": "none"}, "notes_on_the_results": {"notes": ["The lowest frequency is too near zero to tell whether the crystal would distort, since for such a vibration a real one under 20 cm⁻¹ can't be told from an imaginary one.", "Its harmonic spectrum, by frozen waves, has a mode of 15i cm⁻¹ at Γ, so the crystal may distort at 0 K, and all of this is for the undistorted structure.", "The remaining notes are on the crystal's structure and ground state.", "The crystal lies 26 meV per atom above another structure of this formula, in space group P-3m1."]}, "run_times": {"this_property": ["r²SCAN+rVV10 relaxation in a fixed cell, 5 runs (6 atoms, 300 k-points): from 7 s (1 step) to 13 s (3 steps) on 4 vCPUs (AMD EPYC), summing to 49 s.", "r²SCAN+rVV10 finite-difference Γ-point phonons with their ground state, 3 runs (6 atoms, 192 k-points): 13 to 17 s each on 16 vCPUs (AMD EPYC), summing to 44 s.", "Together these used 15 vCPU-minutes."]}}